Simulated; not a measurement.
{"formula": "Sr2CdWO6", "space_group": "Fm-3m", "property": "refractive index and optical absorption", "method": {"name": "r²SCAN by independent particles, moved to HSE06's gap, without excitons, local fields, phonons or spin–orbit coupling", "program": "dft", "known_error": "In our tests on 54 crystals with direct gaps over 1.2 eV, it missed the refractive index measured below the gap by 3% on average, while Abbe numbers were about a quarter too high, and absorption near the edge was often only half the measured."}, "notes": ["If p, d or f levels of W form a band edge, spin–orbit coupling mixes them, which can brighten a weak or forbidden transition, though not one that parity forbids.", "The onsets share the error of HSE06's gap. In our tests on 35 oxides of early transition metals to which it gave over 4 eV, HSE06's gap was always wider than the measured one, mostly an edge of absorption, by 1.0 eV on average.", "The remaining notes are on the crystal's structure and ground state.", "A real form can lie above another if it is made at high pressure or temperature. DFT can also misrank two forms, as r²SCAN puts rutile above anatase, and hcp Co above bcc.", "In a wide-gap oxide of Ti, V, Nb, Ta, Mo or W, the gap in r²SCAN is typically 0 to 15% below the measured edge of absorption, by our tests.", "With spin–orbit coupling a gap in r²SCAN is usually too narrow, so it needn't be nearer the real one than the gap without."], "caution": "Some of these results are doubtful; see the notes after them.", "values": {"refractive_index_at_long_wavelengths": 2.04, "electronic_permittivity": 4.16, "refractive_index_at_589_nm": 2.09, "abbe_number": 28, "onset_of_direct_absorption_at_1_per_μm_eV": 4.65, "onset_above_band_gap_eV": 0.16, "onset_of_direct_absorption_at_10_per_μm_eV": 4.78, "direct_absorption_at_589_nm_per_μm": 0, "efficiency_of_an_ideal_solar_cell_0.5_μm_thick_by_direct_absorption_percent": 0.0}, "structure": {"cell": {"a": 8.227}, "sites": [["Sr", "8c", 0.25, 0.25, 0.25], ["Cd", "4a", 0, 0, 0], ["W", "4b", 0.5, 0.5, 0.5], ["O", "24e", 0.2682, 0, 0]], "relaxed_in": "r²SCAN", "starting_structure": "a calculated one from the Materials Project"}, "ground_state": {"method": "r²SCAN", "program": "dft", "energy_above_hull_meV_per_atom": 69, "magnetic_order": "none"}, "notes_on_the_results": {"notes": ["Every transition is moved up by 1.08 eV, which makes the least direct gap 4.65 eV, as in HSE06. The band gap in HSE06 is 4.49 eV, and without phonons nothing is absorbed between the two.", "The transition across r²SCAN's least direct gap, at L, is weak: its Kane energy 2|p|²/m is 0.89 eV, as a mean over polarisations. That is summed over the 2 transitions within about 0.03 eV of the lowest. The first transition at that point whose mean Kane energy is 1 eV or more lies 1.32 eV higher.", "Up to 12 eV, the mean ε₂, smoothed by 0.1 eV, has peaks of 7.5 at 6.3 eV, 4.6 at 7.6 eV, 4.3 at 9.1 eV and 4.3 at 10.6 eV.", "Spin–orbit coupling, which is left out, narrows the least direct gap by 0.20 eV, and may move the onsets by as much.", "The remaining notes are on the crystal's structure and ground state.", "The crystal lies 69 meV per atom above another structure of this formula, one from the Materials Project in space group P2_1/c."]}, "run_times": {"this_property": ["HSE06 single point with band energies (10 atoms, 4×4×4 k-mesh, bands at 3 k-points): 16 s on 16 vCPUs (Intel Xeon).", "r²SCAN single point with independent-particle optics (10 atoms, 5×5×5 k-mesh, 91 bands, k·p interpolation between the k-points): 24 s on 4 vCPUs (AMD EPYC).", "r²SCAN single point with independent-particle optics (10 atoms, 5×5×5 k-mesh, 1 k-point for the optics, 33 empty bands): 8 s on 4 vCPUs (AMD EPYC).", "Together these used 6.4 vCPU-minutes."]}}